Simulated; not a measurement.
{"formula": "YNiNpO6", "space_group": "P-31c", "property": "Bader charges", "method": {"name": "r²SCAN+U (U = 2.4 eV on Ni and 1 eV on Np), with Bader's analysis of the density", "program": "our DFT code", "known_error": "In our tests on over 100 crystals, our DFT code's and VASP's mean charges of an element differed by 0.01 e in the median, and by about 0.3 e at most, in perchlorates, where our DFT code's match a calculation with all the electrons."}, "notes": ["A Bader charge is not an oxidation state: in a salt it's usually smaller, and in an alloy it also counts how the atoms share the space.", "Our own script averages the atoms' charges, and gives any maximum of the density on a bond between two like atoms of a non-metal or metalloid to those atoms.", "The values leave out spin–orbit coupling.", "The remaining notes are on the crystal's structure and ground state.", "In our tests on oxides of divalent Mn or Ni, the gap in r²SCAN with a U was mostly too narrow, by up to 1.8 eV.", "With spin–orbit coupling a gap in r²SCAN+U is usually too narrow, so it needn't be nearer the real one than the gap without.", "r²SCAN+U can choose the wrong magnetic order, or give one to a crystal that really has none."], "caution": "The crystal's structure or ground state is in some doubt; see the notes after the results.", "structure": {"cell": {"a": 5.243, "c": 9.915}, "sites": [["Y", "2b", 0, 0, 0], ["Ni", "2c", "1/3", "2/3", 0.25], ["Np", "2d", "2/3", "1/3", 0.25], ["O", "12i", 0.0075, 0.3534, 0.6373]], "relaxed_in": "r²SCAN+U (U = 2.4 eV on Ni and 1 eV on Np)", "starting_structure": "a calculated one from the Alexandria database"}, "values": {"mean_charges_e": {"Y": 2.33, "Ni": 1.35, "Np": 2.94, "O": -1.1}, "mean_basin_volumes_Å3": {"Y": 12.8, "Ni": 8.7, "Np": 13.0, "O": 13.9}}, "ground_state": {"method": "r²SCAN+U", "program": "our DFT code", "energy_above_hull_meV_per_atom": 67, "magnetic_order": "antiferromagnetic", "kind_of_order_is_decided_in_this_method": false}, "notes_on_the_results": {"notes": ["The remaining notes are on the crystal's structure and ground state.", "The magnetic order is undecided, since the lowest states are too close to rank with confidence.", "The gap depends on the order: in r²SCAN+U and on the same k-points, another state, with a net moment of 2.0 μB per formula unit, has a gap that is 0.07 eV narrower."]}, "run_times": {"this_property": ["Our DFT code, r²SCAN+U single point with Bader charges (18 atoms, 196 k-points, spin-polarised): 24 s on 16 vCPUs (AMD EPYC)."]}}